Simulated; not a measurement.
{"formula": "NaMn2H2Si3BO11", "space_group": "P-1", "property": "surface energy and band edges", "of": {"face": "(0 0 1)", "termination": "H (out of NaH), with O at 0.39 Å, B at 1.84 Å, O at 2.05 Å, HO at 2.20 Å, O at 2.64 Å, O at 3.01 Å, Na (out of NaH) at 3.15 Å, Si at 3.39 Å, Si at 3.48 Å and O at 3.86 Å beneath it as cut"}, "method": {"name": "r²SCAN+U (U = 1.7 eV on Mn) on a slab, with HSE06 for the band edges that are marked so", "program": "dft", "known_error": "Magnets with a gap are untested, and on ten faces of other crystals ionisation energies were on average 0.8 eV too low in r²SCAN and 0.4 eV off in HSE06, and up to 1.7 and 1.1 too low. No slab in those tests had a U."}, "notes": ["The slab was started in the crystal's magnetic order, and no other was tried at the face.", "The band edges are the crystal's own, and leave out the face's states in the gap.", "The moments are sizes, for each element's outermost atoms, however deep those lie. Each is within a sphere whose radius is about 0.4 of its atom's shortest bond, so a change in that bond at the face changes the value by that alone.", "The cut isn't flat, but goes round some atoms.", "The cut breaks 7.9 Na–O (2.31 to 2.45 Å) and 4.0 Mn–O (2.27 Å) bonds per nm², besides 7.9 H···O (1.93 to 1.94 Å) hydrogen bonds, for the two new faces together.", "With a U, the d or f electrons at a face may have several states, and no other was sought.", "The slab is bare and stoichiometric. A learned potential (PET-OMat) chose its cut and starting positions, from which r²SCAN+U relaxed it, with its middle held. A reconstruction may have been missed.", "The remaining notes are on the crystal's structure and ground state.", "In our tests on oxides of divalent Mn or Ni, the gap in r²SCAN with a U was mostly too narrow, by up to 1.8 eV.", "r²SCAN+U can choose the wrong magnetic order, or give one to a crystal that really has none."], "caution": "The crystal's structure or ground state is in some doubt; see the notes after the results.", "structure": {"cell": {"a": 6.846, "b": 7.55, "c": 8.886, "alpha": 100.02, "beta": 103.27, "gamma": 102.75}, "sites": [["Na", "2i", 0.1186, 0.3503, 0.1853], ["Mn", "2i", 0.1314, 0.8766, 0.6113], ["Mn", "2i", 0.3764, 0.1305, 0.4036], ["H", "2i", 0.2938, 0.8643, 0.925], ["H", "2i", 0.4756, 0.212, 0.19], ["Si", "2i", 0.01, 0.7368, 0.2247], ["Si", "2i", 0.2701, 0.4733, 0.6165], ["Si", "2i", 0.455, 0.7414, 0.2134], ["B", "2i", 0.2887, 0.1311, 0.9712], ["O", "2i", 0.0793, 0.9199, 0.369], ["O", "2i", 0.0958, 0.4477, 0.7184], ["O", "2i", 0.1399, 0.2365, 0.9321], ["O", "2i", 0.1847, 0.3155, 0.4505], ["O", "2i", 0.2018, 0.9329, 0.8756], ["O", "2i", 0.2013, 0.6769, 0.1686], ["O", "2i", 0.3326, 0.1358, 0.1432], ["O", "2i", 0.3266, 0.6868, 0.6021], ["O", "2i", 0.4433, 0.0782, 0.6384], ["O", "2i", 0.4783, 0.4371, 0.7302], ["O", "2i", 0.4896, 0.2178, 0.9462]], "relaxed_in": "r²SCAN+U (U = 1.7 eV on Mn)", "starting_structure": "a calculated one from the Materials Project", "slab": {"atoms": 120, "thickness_A": 25.2, "surface_cell": {"a": 6.85, "b": 7.55, "gamma": 102.7}}}, "values": {"surface_energy_J_per_m2": 0.48, "ionisation_energy_eV": 6.48, "electron_affinity_eV": 2.99, "ionisation_energy_hse06_eV": 7.18, "electron_affinity_hse06_eV": 2.64, "gap_at_face_eV": 3.35, "empty_surface_states_below_conduction_bottom_eV": 0.14, "tensile_surface_stress_averaged_over_directions_N_per_m": 0.7, "outer_atoms_move_out_from_slab_middle_A": {"H": 0.12}, "moment_within_spheres_of_topmost_atoms_μB": {"Mn": 4.24}, "their_moment_within_spheres_in_the_crystal_μB": {"Mn": 4.29}}, "ground_state": {"method": "r²SCAN+U", "program": "dft", "energy_above_hull_meV_per_atom": 0, "magnetic_order": "ferromagnetic", "kind_of_order_is_decided_in_this_method": false}, "notes_on_the_results": {"notes": ["The remaining notes are on the crystal's structure and ground state.", "The magnetic order is undecided, since the lowest states are too close to rank with confidence.", "The gap depends on the order: in r²SCAN+U and on the same k-points, another state, with opposed spins and no net moment, has a gap that is 0.23 eV wider."]}, "run_times": {"this_property": ["The learned potential PET-OMat, first guess at the structure, which DFT may not use (40 atoms): 18 s on 4 vCPUs (Intel Xeon).", "The learned potential PET-OMat, screening and relaxations of candidate slabs, 4 runs: from 3.2 min (at most 96 atoms, 1 face) to 14 min (at most 200 atoms, 7 faces) on 16 vCPUs, summing to 30 min.", "r²SCAN+U relaxation in a fixed cell, 6 runs (spin-polarised, cell with vacuum): from 62 s (80 atoms, 6 k-points, 6 steps) to 2.6 min (80 atoms, 9 k-points, 7 steps) on 16 vCPUs, summing to 8.7 min.", "r²SCAN+U single point, 12 runs (spin-polarised): from 19 s (40 atoms, 24 k-points) to 2.6 min (120 atoms, 9 k-points, cell with vacuum) on 16 vCPUs, summing to 14 min.", "r²SCAN+U single point with band energies, 5 runs (spin-polarised): from 6 s (40 atoms, 18 k-points, bands at 1 k-point) to 5.0 min (120 atoms, 9 k-points, bands at 20 k-points, cell with vacuum) on 16 vCPUs, summing to 14 min.", "HSE06 single point, 4 runs (spin-polarised): from 63 s (40 atoms, 18 k-points) to 4.5 min (80 atoms, 4 k-points, cell with vacuum) on 16 vCPUs, summing to 11 min.", "Together these used 21 vCPU-hours.", "These runs were for 3 cuts of its faces together."]}}